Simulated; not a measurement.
{"formula": "Zr3FeRu2", "space_group": "P4/mmm", "property": "magnetic ground state among collinear orders", "method": {"name": "r²SCAN", "program": "dft", "known_error": "On metals of V to Ni other than oxides and halides in our tests, it told rightly whether a magnet has a net moment or is an antiferromagnet in 82 of 96, made strong magnets' net moments 14% too large on average, and gave moments to 13 of 22 that have no magnetic order. Its competing phases and elements may have used any of our builds. Put on one zero, their energies agreed within 0.13 meV per atom in nine of ten, but about one magnetic run in fifty ended in another state."}, "notes": ["The moments are spins alone, and a site's is that within a sphere whose radius is about 0.4 of its atom's shortest bond.", "A label such as Zr2 counts that element's sites, in the structure's order.", "r²SCAN puts the magnetic metals Cr, Fe and Co too low in energy beside many of their compounds, so one that has been made can seem unstable, most of all where that element is among its competing phases.", "Plain r²SCAN's moments in the antiferromagnetic metals that we tested were about right where the measured ones are large, but 1 to 2 μB too high where those are about 2 μB or less. Plain r²SCAN also gives moments, small or large, to many metals that have no magnetic order."], "caution": "Some of these results are doubtful; see the notes after them.", "values": {"magnetic_order": "antiferromagnetic", "kind_of_order_is_decided_in_this_method": true, "net_moment_μB_per_formula_unit": 0.0, "site_moments_μB": {"Zr2": [0.24, -0.24], "Fe": [1.49, -1.49], "Ru": [0.03, -0.03]}, "list_of_orders": [{"order": "the ground state's order (spins opposed in none of the Fe–Fe pairs at 3.24 Å, none at 4.58 Å and all at 9.69 Å)", "energy_meV_per_magnetic_atom": -12.2}, {"order": "spins opposed in none of the Fe–Fe pairs at 3.24 Å, none at 4.58 Å and half at 9.69 Å", "energy_meV_per_magnetic_atom": -8.4}, {"order": "parallel spins", "energy_meV_per_magnetic_atom": 0}, {"order": "spins opposed in half of the Fe–Fe pairs at 3.24 Å, all at 4.58 Å and none at 9.69 Å", "energy_meV_per_magnetic_atom": 39}, {"order": "spins opposed in all of the Fe–Fe pairs at 3.24 Å, none at 4.58 Å and none at 9.69 Å (1.0 μB on Fe)", "energy_meV_per_magnetic_atom": 117}]}, "structure": {"cell": {"a": 3.243, "c": 9.682}, "sites": [["Zr", "1a", 0, 0, 0], ["Zr", "2g", 0, 0, 0.3385], ["Fe", "1d", 0.5, 0.5, 0.5], ["Ru", "2h", 0.5, 0.5, 0.1675]], "relaxed_in": "r²SCAN", "starting_structure": "a calculated one from the Alexandria database"}, "ground_state": {"method": "r²SCAN", "program": "dft", "energy_above_hull_meV_per_atom": 37}, "notes_on_the_results": {"notes": ["By their coarse meshes of k-points, the list's energies can be several meV off.", "Spins are parallel out to 9.17 Å, and opposed in all of the Fe–Fe pairs at 9.68 Å and in none at 9.73 Å. The spins form alternating (001) layers, 9.7 Å apart.", "This is the lowest state found from 13 collinear starts. The list's distances and energies, per Fe, are from rougher runs with fewer k-points, on the structure relaxed from parallel spins. With the two compared states relaxed and with the full k-points, this state lies 14.2 meV per Fe below parallel spins. The list leaves out further states, from +48 up."]}}